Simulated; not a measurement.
{"formula": "C12H14AgN3O3S", "space_group": "Pc", "property": "one free layer's structure and bands, and the energy to peel it off the crystal", "method": {"name": "r²SCAN+rVV10, with HSE06 for the gap that is marked so", "program": "dft", "known_error": "In our tests its exfoliation energies lay within the wide scatter of measurements for three crystals and 35% under the one measurement for a fourth, the gaps of 11 monolayers were on average a fifth narrower than tunnelling spectra give on a substrate (which itself narrows them), and the ionisation energies of three dichalcogenides were within 0.15 eV of the usual values on a substrate, so that with the narrow gaps their affinities came out 0.4 to 0.6 eV too large, while wide-gap BN's ionisation energy was 1.5 eV too small. Those tests were all without HSE06."}, "notes": ["The layers touch through hydrogen atoms and may be held by hydrogen bonds, which hold none of the crystals in our tests.", "Here k is in the reciprocal vectors of the layer's cell.", "The layer's values leave out spin–orbit coupling.", "The shortest contact between the crystal's layers is O–H.", "The layer was relaxed with about 14 Å of vacuum between its images, keeping its symmetry, and wasn't tested for distortions or unstable vibrations. Its cell is converged to about 0.3% by its stress, with any steps made between relaxations in fixed cells.", "The space group and the ground state are the bulk crystal's, as are the sizes of the errors in the later notes, though their warnings about the method hold for the layer too.", "The remaining notes are on the crystal's structure and ground state.", "r²SCAN+rVV10 puts Cu's and Ag's filled d levels too high, so such a compound's gap is typically 0.6 to 1.1 eV too narrow, and can close."], "caution": "Some of these results are doubtful; see the notes after them.", "structure": {"free_layer": {"layer_group_in_its_standard_setting": "p11a", "cell": {"a": 8.63, "b": 9.858, "gamma": 98.87}, "columns": ["element", "x", "y", "height_Å"], "atoms": [["Ag", 0.5006, 0.499, -0.217], ["Ag", 0.0006, 0.999, 0.217], ["C", 0.9876, 0.5566, -3.211], ["C", 0.104, 0.4758, -3.024], ["C", 0.843, 0.1245, -2.434], ["C", 0.1912, 0.8949, -2.317], ["C", 0.9079, 0.5995, -2.117], ["C", 0.141, 0.4348, -1.737], ["C", 0.804, 0.1962, -1.199], ["C", 0.6979, 0.2891, -1.189], ["C", 0.2302, 0.8237, -1.078], ["C", 0.3387, 0.733, -1.066], ["C", 0.9472, 0.5616, -0.834], ["C", 0.0613, 0.4794, -0.639], ["C", 0.5613, 0.9794, 0.639], ["C", 0.4471, 0.0616, 0.834], ["C", 0.8387, 0.233, 1.066], ["C", 0.7302, 0.3237, 1.078], ["C", 0.1979, 0.7891, 1.189], ["C", 0.304, 0.6962, 1.199], ["C", 0.641, 0.9348, 1.737], ["C", 0.4079, 0.0994, 2.117], ["C", 0.6912, 0.3949, 2.317], ["C", 0.343, 0.6245, 2.434], ["C", 0.604, 0.9758, 3.024], ["C", 0.4876, 0.0566, 3.211], ["O", 0.7888, 0.7755, -3.566], ["O", 0.6096, 0.5916, -2.476], ["O", 0.749, 0.7791, -1.153], ["O", 0.249, 0.2791, 1.153], ["O", 0.1096, 0.0916, 2.476], ["O", 0.2888, 0.2755, 3.566], ["N", 0.2605, 0.3578, -1.521], ["N", 0.6608, 0.3508, -0.072], ["N", 0.8741, 0.1701, -0.05], ["N", 0.3741, 0.6701, 0.05], ["N", 0.1608, 0.8508, 0.072], ["N", 0.7605, 0.8578, 1.521], ["H", 0.9585, 0.588, -4.206], ["H", 0.1673, 0.4442, -3.878], ["H", 0.7892, 0.1627, -3.313], ["H", 0.2558, 0.8643, -3.172], ["H", 0.9701, 0.14, -2.572], ["H", 0.0657, 0.8718, -2.534], ["H", 0.8043, 0.0136, -2.355], ["H", 0.2951, 0.3104, -2.338], ["H", 0.2202, 0.0061, -2.183], ["H", 0.6443, 0.3178, -2.106], ["H", 0.4, 0.71, -1.965], ["H", 0.2492, 0.2999, -0.671], ["H", 0.5918, 0.9486, -0.355], ["H", 0.3866, 0.0972, -0.017], ["H", 0.8866, 0.5972, 0.017], ["H", 0.0918, 0.4486, 0.355], ["H", 0.7492, 0.7999, 0.671], ["H", 0.9, 0.21, 1.965], ["H", 0.1443, 0.8178, 2.106], ["H", 0.7202, 0.5061, 2.183], ["H", 0.7951, 0.8104, 2.338], ["H", 0.3043, 0.5136, 2.355], ["H", 0.5657, 0.3718, 2.534], ["H", 0.4701, 0.64, 2.572], ["H", 0.7558, 0.3643, 3.172], ["H", 0.2892, 0.6627, 3.313], ["H", 0.6673, 0.9442, 3.878], ["H", 0.4585, 0.088, 4.206], ["S", 0.7519, 0.6946, -2.367], ["S", 0.2519, 0.1946, 2.367]], "relaxed_in": "r²SCAN+rVV10"}, "bulk_crystal": {"cell": {"a": 8.451, "b": 7.373, "c": 12.483, "beta": 124.88}, "sites": [["Ag", "2a", -0.0013, 0.0388, 0.0011], ["C", "2a", 0.268, 0.3189, 0.6356], ["C", "2a", 0.3046, 0.1721, 0.9394], ["C", "2a", 0.346, 0.3579, 0.9612], ["C", "2a", 0.3846, 0.1547, 0.7037], ["C", "2a", 0.3957, 0.1531, 0.2375], ["C", "2a", 0.4572, 0.0472, 1.0005], ["C", "2a", 0.5351, 0.417, 0.0371], ["C", "2a", 0.5844, 0.1594, 0.7919], ["C", "2a", 0.596, 0.1488, 0.3241], ["C", "2a", 0.6463, 0.1076, 0.0771], ["C", "2a", 0.6865, 0.2928, 0.0938], ["C", "2a", 0.7122, 0.3141, 0.3899], ["O", "2a", 0.0462, 0.2627, 0.2922], ["O", "2a", 0.9177, 0.436, 0.7027], ["O", "2a", 0.9773, 0.3496, 0.0809], ["N", "2a", 0.1142, 0.1146, 0.8634], ["N", "2a", 0.2915, 0.0042, 0.1785], ["N", "2a", 0.6883, 0.0106, 0.8516], ["H", "2a", 0.0229, 0.2114, 0.7998], ["H", "2a", 0.0921, -0.0116, 0.8235], ["H", "2a", 0.1883, 0.3028, 0.5296], ["H", "2a", 0.2282, 0.4544, 0.9167], ["H", "2a", 0.1618, 0.3414, 0.6578], ["H", "2a", 0.3584, 0.4391, 0.6636], ["H", "2a", 0.3154, 0.2782, 0.2157], ["H", "2a", 0.425, 0.0969, 0.4856], ["H", "2a", 0.5675, 0.4393, 0.553], ["H", "2a", 0.6633, 0.286, 0.8165], ["H", "2a", 0.6202, 0.4328, 0.3638], ["H", "2a", 0.8137, 0.3383, 0.3636], ["H", "2a", 0.7636, 0.01, 0.1224], ["H", "2a", 0.7973, 0.2992, 0.4961], ["S", "2a", 0.9254, 0.373, 0.1742]], "relaxed_in": "r²SCAN+rVV10", "starting_structure": "a measured one from the Crystallography Open Database"}}, "values": {"exfoliation_energy_meV_per_Å2": 21.6, "exfoliation_energy_meV_per_atom": 28, "layer_band_gap_eV": 1.85, "layer_gap_is_direct": null, "layer_least_direct_gap_eV": 1.86, "layer_least_direct_gap_at": "k = (0.5, −0.5)", "layer_band_gap_hse06_eV": 2.79, "layer_ionisation_energy_eV": 5.49, "layer_electron_affinity_eV": 3.64, "layer_magnetic_order": "none", "layer_thickness_between_outermost_nuclei_Å": 8.41, "layer_strain_when_freed_percent": {"least": -5.0, "greatest": 2.2}, "layer_spacing_in_the_crystal_Å": 7.37, "shortest_contact_between_layers_Å": 1.94}, "ground_state": {"method": "r²SCAN+rVV10", "program": "dft", "energy_above_hull_meV_per_atom": 204, "magnetic_order": "none"}, "notes_on_the_results": {"notes": ["The layer changes its shape when it's freed, with atoms moving by up to 0.9 Å.", "The layer's gap comes out indirect, with its valence top at a point near k = (0.3, −0.35) and its conduction bottom at k = (0.5, −0.5), but by under 0.1 eV, too little for the method to settle.", "In HSE06, by the DFT code, at the same positions and without spin–orbit coupling, the layer's gap is 2.79 eV, direct or nearly so. The crystal's gap in HSE06 is 2.79 eV."]}, "run_times": {"this_property": ["r²SCAN+rVV10 single point, 9 runs (68 atoms): from 20 s to 32 s (both of those: 36 k-points) on 16 vCPUs (AMD EPYC), summing to 3.9 min.", "r²SCAN+rVV10 relaxation in a fixed cell, 8 runs (68 atoms): from 52 s (9 k-points, cell with vacuum, 7 steps) to 1.7 min (36 k-points, 12 steps) on 16 vCPUs (AMD EPYC), summing to 11 min.", "r²SCAN+rVV10 single point with band energies, 3 runs (68 atoms, 9 k-points, cell with vacuum): from 79 s (bands at 22 k-points) to 2.0 min (bands at 48 k-points) on 16 vCPUs (AMD EPYC), summing to 5.1 min.", "HSE06 single point with band energies, 2 runs (68 atoms): 44 s (18 k-points, bands at 1 k-point) and 77 s (4 k-points, bands at 2 k-points, cell with vacuum) on 32 vCPUs (AMD EPYC).", "Together these used 6.3 vCPU-hours."]}}